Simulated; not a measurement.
{"material": "amorphous DyLaO₃ on monolayer MoS₂", "family": "amorphous insulators on monolayer channels", "design": {"channel": "MoS2", "host": "Dy", "guest": "La", "share": 0.5, "nitrogen": 0}, "what": "one periodic stack of amorphous DyLaO₃ and monolayer MoS₂, with two interfaces", "formula": "Dy21La21Mo12H8O67S24", "method": "A stack is periodic, with one perfect trigonal prismatic sheet of 12 formula units between the two faces of a film of the insulator. The film was melted and quenched alone by the learned potential PET-MAD, with every mass set to 25 u, and four hydrogens on each face, which extra anions balance (two H₂O in an oxide). Restraints kept it within 21 Å, the anions apart, and each hydrogen on an anion near its face. That potential, with D3's dispersion, laid the sheet on the film and set the stack's height. Then r²SCAN+rVV10 relaxed its atoms for up to about eight steps at Γ, and r²SCAN at one other k-point lined up the sheet and the film's middle by the potentials at their atoms. The insulator's edges are medians over 6 cells of the glass alone, which PET-MAD quenched and r²SCAN relaxed. They are from PBE0 with 1/ε∞ of exact exchange, in one snapshot of PET-MAD's zero-point and 300 K vibrations. The sheet is cut from the 2H crystal, as r²SCAN+rVV10 relaxes that. Its edges are the free sheet's in HSE06, each moved as spin–orbit coupling moves r²SCAN's. The code is our DFT code, but for the crystal, the spin–orbit shifts and the glass's ε∞, which are VASP's.", "check_against_measurements": {"summary": "This method failed its check, against 20 barriers for holes by photoemission on MoS₂ and WS₂ of one or more layers. A change of insulator was 1.31 eV off (root mean square), where 0.5 was allowed and predicting no change gives 1.28. The values were 1.0 eV off, and the worst, one each of TiO₂ and ZnO, 2.5 eV. Three changes of channel on silica were 0.95 eV off, against 0.57. Six conduction edges by internal photoemission were from 0.4 eV too low to 1.4 eV too high. These figures are from before hydrogen was tethered to the anions in the melt. The channel's gap, which the barrier for electrons subtracts, is unchecked, as are the density, the permittivity and the bonds.", "properties": {}}, "known_limit": "Where our DFT code holds a lanthanide's 4f shell in the core, it uses pslibrary's PAW files with an added f projector. That projector was set by agreement with VASP, so a repeat in VASP isn't wholly independent.", "caveats": ["The barriers rest on the dipoles of the film's faces, which the potential and the assumed amount of hydrogen set, and the standard errors leave that out. The potential feels no long-range field, and nothing keeps a film unpolarised. So a stack's barriers are for the film's middle, between faces whose own can differ by 2 eV. An insulator that is grown on a sheet may meet it quite differently, and its screening of the sheet's gap isn't included.", "A stack has a gap if r²SCAN gives it over 0.3 eV at its one k-point. The others are averaged in, and the mean is unsound if they are the majority.", "The learned potential treated Dy as Y. DFT has Dy with its 4f shell in the core, so the edges leave out any 4f levels.", "By our own rule, a cell is partly crystallised if its cations' strongest Bragg peak is over half a perfect crystal's. Glassy ones have 0.15 to 0.4 of it, and some lie between.", "The hybrid's gaps of these glasses can miss those of real films by about 2 eV either way. Silica's is 9.9 eV against a measured 8.9 (Afanas'ev and Stesmans, 2000).", "The quick quench leaves defects in some films, such as molecules of water, or silicon with under four anions."], "this_stack": {"electron_barrier_ev": 3.611, "hole_barrier_ev": -0.421, "r2scan_gap_at_one_k_point_ev": 0.653}, "mean_of_all_stacks": {"electron_barrier_ev": 3.378, "hole_barrier_ev": -0.187, "percent_with_a_gap": 100.0}, "partly_crystallised": false, "strongest_bragg_peak_of_the_cations": 0.415, "closest_pair_across_without_hydrogen": {"atoms": "S–O", "angstrom": 2.84}, "hydrogens_on_no_anion": 0, "oxygens_with_two_or_more_hydrogens": 0, "quench_ps": 14.4, "structure_from_learned_potential": {"lattice_angstrom": [[11.0, 0.0, 0.0], [-5.5, 9.526, 0.0], [0.0, 0.0, 24.727]], "sites_fractional": [["Mo", 0.1615, 0.6647, 0.0497], ["S", 0.8298, 0.333, 0.9856], ["S", 0.8254, 0.3303, 0.1117], ["Mo", 0.3282, 0.9987, 0.0481], ["S", 0.9936, 0.6636, 0.9874], ["S", 0.9931, 0.6658, 0.1115], ["Mo", 0.1613, 0.1647, 0.0484], ["S", 0.8299, 0.8318, 0.9834], ["S", 0.8279, 0.8313, 0.109], ["Mo", 0.3282, 0.499, 0.0482], ["S", 0.9969, 0.1683, 0.9853], ["S", 0.9935, 0.163, 0.1112], ["Mo", 0.4951, 0.8323, 0.0464], ["S", 0.1574, 0.4963, 0.9875], ["S", 0.1618, 0.4983, 0.1125], ["Mo", 0.4955, 0.3321, 0.047], ["S", 0.1619, 0.9995, 0.9857], ["S", 0.1618, 0.9985, 0.1116], ["Mo", 0.6623, 0.6646, 0.0463], ["S", 0.3273, 0.332, 0.9852], ["S", 0.3289, 0.3316, 0.1102], ["Mo", 0.8291, 0.9982, 0.0464], ["S", 0.4942, 0.6643, 0.9845], ["S", 0.4987, 0.6694, 0.1089], ["Mo", 0.662, 0.1661, 0.0469], ["S", 0.3253, 0.8304, 0.9854], ["S", 0.3311, 0.8337, 0.1111], ["Mo", 0.8256, 0.496, 0.0487], ["S", 0.494, 0.1647, 0.9841], ["S", 0.496, 0.1664, 0.11], ["Mo", 0.9952, 0.833, 0.0478], ["S", 0.6621, 0.4969, 0.9843], ["S", 0.6595, 0.4989, 0.1105], ["Mo", 0.9928, 0.3309, 0.0495], ["S", 0.6619, 0.9993, 0.9837], ["S", 0.6624, 0.9984, 0.108], ["Dy", 0.2572, 0.8904, 0.5505], ["Dy", 0.13, 0.8246, 0.4186], ["La", 0.1373, 0.5898, 0.3205], ["La", 0.5933, 0.2083, 0.5608], ["O", 0.1496, 0.1542, 0.2756], ["Dy", 0.5731, 0.5128, 0.6498], ["O", 0.5764, 0.6302, 0.8484], ["O", 0.5984, 0.3285, 0.7913], ["O", 0.4324, 0.1477, 0.2394], ["La", 0.4448, 0.762, 0.7995], ["O", 0.4593, 0.0814, 0.6403], ["O", 0.6658, 0.5969, 0.733], ["O", 0.6852, 0.7579, 0.5041], ["O", 0.5117, 0.681, 0.645], ["La", 0.2729, 0.1593, 0.6375], ["O", 0.9329, 0.0653, 0.3538], ["O", 0.3811, 0.6984, 0.3188], ["O", 0.3991, 0.333, 0.3292], ["La", 0.1862, 0.1404, 0.4915], ["O", 0.5001, 0.7201, 0.4198], ["O", 0.3251, 0.5289, 0.7719], ["O", 0.4175, 0.5709, 0.2259], ["O", 0.3511, 0.7682, 0.5794], ["O", 0.3448, 0.3456, 0.4377], ["O", 0.6099, 0.0008, 0.5581], ["O", 0.0428, 0.2886, 0.7512], ["O", 0.3422, 0.8741, 0.843], ["O", 0.3457, 0.1161, 0.5468], ["O", 0.8968, 0.3428, 0.4674], ["O", 0.0436, 0.2174, 0.4474], ["O", 0.6839, 0.0042, 0.4455], ["O", 0.1295, 0.8768, 0.6215], ["Dy", 0.8461, 0.4807, 0.7828], ["O", 0.3031, 0.7616, 0.7158], ["O", 0.6549, 0.9421, 0.3338], ["La", 0.3921, 0.0927, 0.8192], ["La", 0.1313, 0.3649, 0.8388], ["La", 0.8435, 0.8216, 0.8349], ["O", 0.0987, 0.8959, 0.4971], ["O", 0.0706, 0.592, 0.4113], ["La", 0.4411, 0.3604, 0.237], ["O", 0.191, 0.4354, 0.3674], ["O", 0.6357, 0.6716, 0.316], ["La", 0.7861, 0.8246, 0.696], ["Dy", 0.1402, 0.833, 0.7065], ["O", 0.6612, 0.3741, 0.6298], ["O", 0.4324, 0.3293, 0.6996], ["La", 0.2644, 0.0224, 0.2972], ["O", 0.2825, 0.6024, 0.8786], ["O", 0.9, 0.5998, 0.5306], ["O", 0.6599, 0.4177, 0.26], ["O", 0.7558, 0.0211, 0.6807], ["Dy", 0.1529, 0.5331, 0.7253], ["Dy", 0.504, 0.2823, 0.3991], ["Dy", 0.6429, 0.2135, 0.2784], ["O", 0.7944, 0.677, 0.6267], ["La", 0.7786, 0.1135, 0.7805], ["Dy", 0.5786, 0.2313, 0.7072], ["Dy", 0.7621, 0.5679, 0.3283], ["O", 0.2722, 0.0503, 0.7382], ["O", 0.0778, 0.5462, 0.8068], ["O", 0.7349, 0.3711, 0.3701], ["O", 0.3192, 0.5568, 0.5085], ["O", 0.9889, 0.6043, 0.7088], ["O", 0.901, 0.7205, 0.3972], ["La", 0.8466, 0.1325, 0.5219], ["O", 0.1267, 0.9475, 0.8535], ["La", 0.5172, 0.508, 0.4961], ["O", 0.808, 0.3063, 0.7171], ["O", 0.2827, 0.2648, 0.8193], ["Dy", 0.4801, 0.4477, 0.7813], ["La", 0.9144, 0.0943, 0.2621], ["Dy", 0.1622, 0.2182, 0.3656], ["O", 0.9492, 0.074, 0.8274], ["Dy", 0.8349, 0.5013, 0.4507], ["Dy", 0.1346, 0.4521, 0.4526], ["O", 0.6874, 0.8651, 0.7805], ["O", 0.8665, 0.2605, 0.2941], ["O", 0.8453, 0.2753, 0.5905], ["O", 0.0678, 0.1184, 0.6754], ["O", 0.3449, 0.8679, 0.4627], ["O", 0.544, 0.0453, 0.7602], ["O", 0.7835, 0.8622, 0.2277], ["O", 0.8986, 0.6465, 0.8423], ["Dy", 0.3125, 0.5548, 0.5975], ["Dy", 0.501, 0.8176, 0.5023], ["O", 0.0004, 0.0671, 0.5532], ["La", 0.9015, 0.5106, 0.6198], ["O", 0.1119, 0.4541, 0.6407], ["O", 0.9687, 0.6569, 0.2775], ["O", 0.6342, 0.0216, 0.2324], ["Dy", 0.9426, 0.2262, 0.6634], ["Dy", 0.4348, 0.5435, 0.364], ["O", 0.2189, 0.061, 0.3944], ["O", 0.6078, 0.3423, 0.482], ["Dy", 0.1093, 0.109, 0.7641], ["O", 0.2381, 0.8267, 0.3425], ["La", 0.7486, 0.8347, 0.3995], ["O", 0.8551, 0.3108, 0.8448], ["O", 0.6159, 0.5277, 0.4062], ["O", 0.5006, 0.104, 0.3484], ["Dy", 0.5694, 0.7923, 0.265], ["La", 0.8177, 0.1906, 0.3866], ["La", 0.1242, 0.7151, 0.871], ["La", 0.8948, 0.8089, 0.5521], ["O", 0.3978, 0.4056, 0.5861], ["Dy", 0.4569, 0.885, 0.3777], ["La", 0.5099, 0.9003, 0.6542], ["O", 0.9724, 0.8716, 0.7508], ["H", 0.9345, 0.6171, 0.2423], ["H", 0.3654, 0.5691, 0.1943], ["H", 0.8148, 0.7949, 0.227], ["H", 0.614, 0.0239, 0.1946], ["H", 0.129, 0.0099, 0.8812], ["H", 0.8172, 0.3076, 0.8802], ["H", 0.3409, 0.6183, 0.9097], ["H", 0.5474, 0.5919, 0.8841]]}, "structure_after_r2scan": {"lattice_angstrom": [[11.0, 0.0, 0.0], [-5.5, 9.526, 0.0], [0.0, 0.0, 24.727]], "sites_fractional": [["Mo", 0.1475, 0.6008, 0.049], ["S", 0.814, 0.2671, 0.9854], ["S", 0.8117, 0.2668, 0.1121], ["Mo", 0.3144, 0.9357, 0.0495], ["S", 0.9807, 0.5997, 0.9856], ["S", 0.9797, 0.6009, 0.1116], ["Mo", 0.1467, 0.1012, 0.0491], ["S", 0.8167, 0.7697, 0.9834], ["S", 0.8135, 0.7663, 0.11], ["Mo", 0.3139, 0.4344, 0.0479], ["S", 0.9816, 0.1023, 0.9853], ["S", 0.9783, 0.0988, 0.1122], ["Mo", 0.4808, 0.7679, 0.0473], ["S", 0.1445, 0.4323, 0.9858], ["S", 0.1479, 0.4341, 0.1119], ["Mo", 0.4805, 0.268, 0.0482], ["S", 0.1489, 0.936, 0.986], ["S", 0.1461, 0.9339, 0.1124], ["Mo", 0.6488, 0.6013, 0.0459], ["S", 0.3127, 0.2667, 0.985], ["S", 0.3148, 0.2694, 0.1118], ["Mo", 0.8141, 0.934, 0.0477], ["S", 0.4795, 0.6002, 0.984], ["S", 0.4847, 0.6024, 0.1092], ["Mo", 0.6463, 0.1007, 0.048], ["S", 0.3125, 0.7698, 0.9862], ["S", 0.3157, 0.7679, 0.1121], ["Mo", 0.8131, 0.4335, 0.0483], ["S", 0.4793, 0.1007, 0.9849], ["S", 0.4815, 0.1028, 0.1119], ["Mo", 0.9812, 0.768, 0.0479], ["S", 0.6473, 0.4322, 0.984], ["S", 0.6469, 0.4361, 0.1109], ["Mo", 0.9795, 0.2666, 0.0494], ["S", 0.6475, 0.935, 0.9841], ["S", 0.6471, 0.9329, 0.1104], ["Dy", 0.2714, 0.9172, 0.5506], ["Dy", 0.1402, 0.8513, 0.4193], ["La", 0.1361, 0.6126, 0.3231], ["La", 0.6052, 0.2397, 0.56], ["O", 0.1194, 0.1349, 0.2839], ["Dy", 0.586, 0.5387, 0.6507], ["O", 0.5837, 0.6566, 0.8501], ["O", 0.6054, 0.3486, 0.7926], ["O", 0.4436, 0.1845, 0.2352], ["La", 0.4564, 0.7916, 0.7968], ["O", 0.4676, 0.1066, 0.6411], ["O", 0.6859, 0.617, 0.7358], ["O", 0.6985, 0.7909, 0.5033], ["O", 0.5221, 0.7047, 0.6478], ["La", 0.2861, 0.1862, 0.6377], ["O", 0.9226, 0.0766, 0.3649], ["O", 0.378, 0.7101, 0.3184], ["O", 0.393, 0.3356, 0.3263], ["La", 0.1992, 0.1692, 0.4938], ["O", 0.4961, 0.7295, 0.4201], ["O", 0.3325, 0.5516, 0.7745], ["O", 0.3811, 0.5795, 0.2162], ["O", 0.3614, 0.7902, 0.5796], ["O", 0.351, 0.3746, 0.4346], ["O", 0.6106, 0.0277, 0.5555], ["O", 0.0535, 0.3117, 0.7499], ["O", 0.3588, 0.8974, 0.8481], ["O", 0.3575, 0.1418, 0.5476], ["O", 0.8975, 0.364, 0.4665], ["O", 0.0519, 0.2424, 0.4519], ["O", 0.6715, 0.0162, 0.4411], ["O", 0.1382, 0.8963, 0.6208], ["Dy", 0.8526, 0.5099, 0.7811], ["O", 0.3125, 0.7852, 0.7162], ["O", 0.6574, 0.9245, 0.3279], ["La", 0.4023, 0.1163, 0.8189], ["La", 0.1411, 0.3862, 0.8376], ["La", 0.8523, 0.8441, 0.8346], ["O", 0.1108, 0.9223, 0.4985], ["O", 0.0758, 0.6156, 0.4137], ["La", 0.4719, 0.4099, 0.2387], ["O", 0.1851, 0.4485, 0.3677], ["O", 0.5929, 0.6283, 0.2949], ["La", 0.8011, 0.8512, 0.6963], ["Dy", 0.1518, 0.8574, 0.7056], ["O", 0.6716, 0.3981, 0.6314], ["O", 0.4437, 0.3566, 0.7013], ["La", 0.2787, 0.0579, 0.2985], ["O", 0.2735, 0.608, 0.8884], ["O", 0.9043, 0.6206, 0.5313], ["O", 0.6867, 0.4433, 0.2556], ["O", 0.7675, 0.046, 0.6803], ["Dy", 0.161, 0.5566, 0.7257], ["Dy", 0.5081, 0.3039, 0.398], ["Dy", 0.6487, 0.2334, 0.2754], ["O", 0.8055, 0.7022, 0.6281], ["La", 0.7913, 0.1409, 0.7791], ["Dy", 0.5898, 0.2563, 0.7074], ["Dy", 0.765, 0.5893, 0.3272], ["O", 0.2833, 0.074, 0.7385], ["O", 0.0864, 0.575, 0.8068], ["O", 0.7397, 0.3992, 0.3686], ["O", 0.324, 0.5768, 0.5104], ["O", 0.0008, 0.6301, 0.7092], ["O", 0.9076, 0.7413, 0.3961], ["La", 0.8529, 0.1519, 0.5215], ["O", 0.1403, 0.9725, 0.858], ["La", 0.5214, 0.5344, 0.4943], ["O", 0.8197, 0.3326, 0.7168], ["O", 0.2941, 0.2868, 0.8203], ["Dy", 0.4911, 0.4717, 0.7817], ["La", 0.8851, 0.0726, 0.2725], ["Dy", 0.1533, 0.2297, 0.368], ["O", 0.9669, 0.1025, 0.83], ["Dy", 0.8441, 0.5288, 0.4504], ["Dy", 0.1406, 0.4742, 0.4535], ["O", 0.6993, 0.8902, 0.7803], ["O", 0.8586, 0.2599, 0.294], ["O", 0.8568, 0.2963, 0.5896], ["O", 0.0769, 0.1369, 0.6762], ["O", 0.3476, 0.8839, 0.4615], ["O", 0.5544, 0.0663, 0.7597], ["O", 0.7611, 0.8556, 0.2178], ["O", 0.9041, 0.6668, 0.8461], ["Dy", 0.3242, 0.5795, 0.5991], ["Dy", 0.5021, 0.8387, 0.5014], ["O", 0.0104, 0.0945, 0.5563], ["La", 0.913, 0.5339, 0.6207], ["O", 0.1229, 0.4783, 0.6413], ["O", 0.9689, 0.6655, 0.2761], ["O", 0.6149, 0.0237, 0.2317], ["Dy", 0.9564, 0.2483, 0.6616], ["Dy", 0.4291, 0.5546, 0.3625], ["O", 0.2337, 0.0902, 0.3979], ["O", 0.612, 0.3712, 0.4794], ["Dy", 0.1209, 0.1329, 0.7634], ["O", 0.2484, 0.8549, 0.3428], ["La", 0.7512, 0.851, 0.4061], ["O", 0.863, 0.3387, 0.8433], ["O", 0.6207, 0.5583, 0.4007], ["O", 0.5229, 0.127, 0.3484], ["Dy", 0.5484, 0.7866, 0.2589], ["La", 0.812, 0.2148, 0.3887], ["La", 0.1329, 0.738, 0.871], ["La", 0.9092, 0.8339, 0.5535], ["O", 0.413, 0.433, 0.5864], ["Dy", 0.4656, 0.9004, 0.3759], ["La", 0.5222, 0.9272, 0.653], ["O", 0.9861, 0.8959, 0.7528], ["H", 0.9178, 0.6074, 0.2455], ["H", 0.2908, 0.5513, 0.2007], ["H", 0.792, 0.7876, 0.2195], ["H", 0.588, 0.0293, 0.1951], ["H", 0.1314, 0.0503, 0.8715], ["H", 0.812, 0.3315, 0.8759], ["H", 0.3642, 0.6375, 0.904], ["H", 0.5568, 0.6117, 0.885]]}, "definitions": "The barrier for holes is the channel's valence edge less the insulator's, and that for electrons is the insulator's conduction edge less the channel's. By our own rule, the glass's valence edge passes over one filled level for every 20 anions, which in oxides usually puts it 0.2 to 0.7 eV under the highest, and with nitrogen can put it further. Its conduction edge passes over up to as many empty levels that are spread over fewer than ten atoms.", "run_times": ["r²SCAN and HSE06 on the channel in our DFT code, 2 runs (3 to 12 atoms): 8 to 30 s each on 16 vCPUs (AMD EPYC, Intel Xeon).", "melt, quench and vibrations of the glass with PET-MAD, 6 runs (95 atoms): 1,650 to 1,878 s each on 4 vCPUs (AMD EPYC).", "r²SCAN relaxation of the glass in our DFT code, 6 runs (95 atoms): 185 to 616 s each on 16 vCPUs (AMD EPYC, Intel Xeon).", "levels of the glass in our DFT code, once with HSE06 and twice with dielectric-dependent PBE0, 6 runs (95 atoms): 263 to 731 s each on 16 vCPUs (AMD EPYC, Intel Xeon).", "melt and quench of the film with PET-MAD, 16 runs (117 atoms): 627 to 2,096 s each on 4 vCPUs (AMD EPYC, Intel Xeon).", "relaxation of the sheet on the film with PET-MAD and D3, 16 runs (153 atoms): 317 to 634 s each on 4 vCPUs (AMD EPYC).", "r²SCAN+rVV10 relaxation of the stack in our DFT code, 16 runs (153 atoms): 85 to 170 s each on 16 vCPUs (AMD EPYC)."]}